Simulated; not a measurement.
{"formula": "AgCuHgSiS4", "space_group": "I-4", "property": "Seebeck coefficient against doping and temperature", "of": {"carriers": "electrons"}, "method": {"name": "Boltzmann equation at a constant relaxation time, on HSE06's bands with spin–orbit coupling, as our own script fitted them to its levels and r²SCAN's", "program": "The DFT code and BoltzTraP2 26.3.1", "known_error": "In our tests on 16 doped crystals with gaps under 1 eV in r²SCAN, it missed 66 measured coefficients by 20 μV/K in the median, and nine in ten by under 70."}, "notes": ["BoltzTraP2 interpolated the bands from 340 k-points that symmetry leaves distinct, and misses further points near the edges by about 1 meV.", "Each mass is that of one parabolic band with as many electrons and the same conductivity or Seebeck coefficient.", "The values without an axis are for grains of all orientations side by side.", "While one sign of carrier conducts, the coefficient depends on how the relaxation time changes with energy, and not on its length. The second set of values has scattering in proportion to the density of states, which in doped crystals missed measurements by more, nearly always falling short, and sometimes had the wrong sign.", "Doping only moves the Fermi level in the static crystal's bands, which is crude at 10²¹ per cm³. Phonon drag and polarons are left out, and whether the crystal can be so doped or so heated isn't calculated.", "The remaining notes are on the crystal's structure and ground state.", "r²SCAN puts Cu's and Ag's filled d levels too high, so such a compound's gap is typically 0.6 to 1.1 eV too narrow, and can close."], "caution": "Some of these results are doubtful; see the notes after them.", "structure": {"cell": {"a": 5.574, "c": 10.657}, "sites": [["Ag", "2a", 0, 0, 0], ["Cu", "2b", 0, 0, 0.5], ["Hg", "2c", 0, 0.5, 0.25], ["Si", "2d", 0, 0.5, 0.75], ["S", "8g", 0.197, 0.2662, 0.6277]], "relaxed_in": "r²SCAN", "starting_structure": "a calculated one from the Open Quantum Materials Database"}, "values": {"net_doping_per_cm3": [1e+18, 1e+19, 1e+20, 1e+21], "seebeck_coefficient_microvolt_per_K": {"300 K": [-296, -124, -35, null], "600 K": [-390, -202, -77, null], "900 K": [-455, -264, -125, null]}, "seebeck_coefficient_with_scattering_by_density_of_states_microvolt_per_K": {"300 K": [-243, -83, -11, null], "600 K": [-331, -147, -21, null], "900 K": [-384, -193, -39, null]}, "seebeck_coefficient_by_axis_microvolt_per_K": {"a": {"300 K": [-296, -125, -36, null], "600 K": [-391, -204, -80, null], "900 K": [-458, -268, -132, null]}, "c": {"300 K": [-294, -122, -31, null], "600 K": [-385, -197, -64, null], "900 K": [-442, -250, -98, null]}}, "conductivity_over_relaxation_time_1e18_per_ohm_m_s": {"300 K": [0.13, 1.2, 9.3, null], "600 K": [0.12, 1.1, 9.1, null], "900 K": [0.11, 1.0, 8.7, null]}, "conductivity_over_relaxation_time_by_axis_1e18_per_ohm_m_s": {"a": {"300 K": [0.14, 1.4, 11, null], "600 K": [0.13, 1.3, 11, null], "900 K": [0.12, 1.2, 10, null]}, "c": {"300 K": [0.094, 0.88, 6.2, null], "600 K": [0.084, 0.8, 5.9, null], "900 K": [0.074, 0.71, 5.3, null]}}, "undoped_seebeck_coefficient_microvolt_per_K": {"900 K": -564}, "undoped_seebeck_coefficient_with_scattering_by_density_of_states_microvolt_per_K": {"900 K": -781}, "undoped_seebeck_coefficient_by_axis_microvolt_per_K": {"a": {"900 K": -581}, "c": {"900 K": -510}}, "undoped_conductivity_over_relaxation_time_1e18_per_ohm_m_s": {"900 K": 0.0012}, "undoped_conductivity_over_relaxation_time_by_axis_1e18_per_ohm_m_s": {"a": {"900 K": 0.0013}, "c": {"900 K": 0.00082}}, "undoped_carriers_of_each_sign_per_cm3": {"900 K": 9300000000000000.0}, "fermi_level_above_the_conduction_band_bottom_eV": {"300 K": [-0.02, 0.07, 0.3, null], "600 K": [-0.1, 0.03, 0.29, null], "900 K": [-0.21, -0.02, 0.26, null]}, "conductivity_mass_in_electron_masses": {"300 K": [0.22, 0.23, 0.3, null], "600 K": [0.24, 0.25, 0.31, null], "900 K": [0.26, 0.27, 0.32, null]}, "seebeck_mass_in_electron_masses": {"300 K": [0.21, 0.22, 0.25, null], "600 K": [0.22, 0.23, 0.29, null], "900 K": [0.25, 0.25, 0.34, null]}, "highest_power_factor_over_relaxation_time_1e10_W_per_m_K2_s": {"300 K": 3.8, "600 K": 14, "900 K": 26}, "doping_at_that_power_factor_per_cm3": {"300 K": 3e+20, "600 K": 3e+20, "900 K": 4e+20}, "seebeck_coefficient_at_that_power_factor_microvolt_per_K": {"300 K": -42, "600 K": -75, "900 K": -99}, "with_a_coefficient_of_at_least_100_microvolt_per_K": {"highest_power_factor_over_relaxation_time_1e10_W_per_m_K2_s": {"300 K": 1.9, "600 K": 5.2, "900 K": 26}, "doping_at_that_power_factor_per_cm3": {"300 K": 9e+18, "600 K": 3e+19, "900 K": 4e+20}, "seebeck_coefficient_at_that_power_factor_microvolt_per_K": {"300 K": -131, "600 K": -128, "900 K": -100}}, "gap_of_these_bands_eV": 1.45}, "ground_state": {"method": "r²SCAN", "program": "dft", "energy_above_hull_meV_per_atom": 7, "magnetic_order": "none"}, "notes_on_the_results": {"notes": ["The bands are r²SCAN's, corrected by a fit to HSE06's own levels at 47 k-points. Near the edges the fit misses a point that is left out of it by about 3 meV, on average.", "The bands have a gap of 1.45 eV, against a gap of 0.59 eV in r²SCAN with spin–orbit coupling.", "Within 0.3 eV of their bottom, the conduction bands have minima at Γ (one valley). Near the valence band's top the fit misses one of HSE06's own levels by 27 meV.", "The undoped values hang on the gap, and the coefficient above all on the assumption that electrons and holes have the same relaxation time. At 900 K they hold only for a perfect crystal, since a real one's defects can outnumber so few carriers. At 900 K the coefficient can be tens of μV/K off, since the sums count no state over 18 kT from the Fermi level. At 300 and 600 K the gap is too wide for the sums to give them.", "A null Seebeck coefficient at one doping is where the Fermi level would lie over 0.5 eV beyond the gap, which wasn't calculated.", "The highest power factor is sought among the dopings of 10¹⁷ to 10²¹ per cm³ that give the coefficient the carriers' own sign, and leave the Fermi level within 0.5 eV of the gap. At 300, 600 and 900 K it is still rising at one of those limits. At 300, 600 and 900 K its coefficient is under 100 μV/K in size, so the carriers' own conduction of heat would leave a poor thermoelectric."]}, "run_times": {"this_property": ["r²SCAN+SOC single point with band energies, 7 runs (8 atoms, 128 k-points): from 12 s (bands at 3 k-points) to 34 s (bands at 39 k-points) on 16 vCPUs, summing to 2.9 min.", "Gaussian-process model of a hybrid's correction to the bands, 3 runs: 2 to 3 s each on 4 vCPUs (AMD EPYC), summing to 7 s.", "HSE06+SOC single point with band energies, 2 runs (8 atoms, 3×3×3 k-mesh, light settings): 2.5 min (bands at 23 k-points) and 3.3 min (bands at 18 k-points) on 16 vCPUs.", "BoltzTraP2, band interpolation and Boltzmann transport (8 atoms, 10 bands, 340 irreducible k-points): 22 s on 4 vCPUs (AMD EPYC).", "BoltzTraP2, band interpolation and search for valleys (8 atoms, 10 bands, 340 irreducible k-points): 20 s on 4 vCPUs (AMD EPYC).", "Together these used 2.4 vCPU-hours."]}}